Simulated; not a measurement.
{"formula": "La3BeCrS7", "space_group": "P6_3", "property": "magnetocrystalline anisotropy and orbital moments", "method": {"name": "r²SCAN with spin–orbit coupling, in the projected form, by second variation, without the spins' canting", "program": "dft", "known_error": "On insulators with first-row d³ or high-spin d⁵ ions in our tests, it missed the measured anisotropy by up to 0.35 meV per magnetic atom. On eight of those in the DFT code, second variation missed by up to 0.13 meV, which was half of that crystal's measured value, and gave the wrong sign for one with a tiny anisotropy. r²SCAN has no unique form for spins that can tilt. On 60 random magnets with small cells, in the DFT code but with older PAW data and coarser k-meshes, the spin–orbit part in its multicollinear form, which we trust less, differed from the projected form's by a median of 21%, and had the other sign for 6."}, "notes": ["These values belong to the calculated collinear order, which may well not be the real one, and another order would have others.", "The anisotropy is for 0 K, and includes the dipolar energy. We haven't tested the orbital moments against measurements.", "The remaining notes are on the crystal's structure and ground state.", "r²SCAN can choose the wrong magnetic order, or give one to a crystal that really has none."], "caution": "Some of these results are doubtful; see the notes after them.", "structure": {"cell": {"a": 10.161, "c": 6.004}, "sites": [["La", "6c", 0.1422, 0.3907, 0], ["Be", "2b", "1/3", "2/3", 0.4135], ["Cr", "2a", 0, 0, 0.3019], ["S", "2b", "1/3", "2/3", 0.7632], ["S", "6c", 0.0794, 0.2153, 0.5557], ["S", "6c", 0.1117, 0.5914, 0.2857]], "relaxed_in": "r²SCAN", "starting_structure": "a calculated one from the Materials Project"}, "values": {"anisotropy_constant_MJ_per_m3": -0.037, "anisotropy_energy_meV_per_magnetic_atom": -0.061, "easy_plane_at_right_angles_to": "c", "direction_is_clear_of_the_known_error": false, "orbital_moments_μB": {"spins along c": {"Cr": -0.013}, "spins along a": {"Cr": -0.014}}}, "ground_state": {"method": "r²SCAN", "program": "dft", "energy_above_hull_meV_per_atom": 25, "magnetic_order": "antiferromagnetic"}, "notes_on_the_results": {"notes": ["In the calculated order, spins are opposed in all of the Cr–Cr pairs at 3.00 Å. The real crystal's pattern can be another.", "Spin–orbit coupling is added to the collinear state by second variation. In r²SCAN the spin moments within atomic spheres are Cr ±2.65 μB. Without spin–orbit coupling, and on a rough k-mesh, the gap is about 1.6 eV.", "The spins come out lying in the plane at right angles to c. Along c they cost 0.061 meV per magnetic atom more, so K = −0.0366 MJ/m³, to within about 0.0003 from the k-points and their smearing. In our tests on insulators semilocal functionals have missed by as much as this K, so which direction is easiest is in some doubt.", "In meV per magnetic atom, the energy along a less that along c is made of −0.018 from spin–orbit coupling in second variation and −0.043 from the dipolar fields between the atoms (without a sample's shape). Half the change in each element's spin–orbit energy is La −0.004, Be +0.000, Cr −0.011, S −0.003. That splits what two elements cause together equally between them, and would add up to the first part if second order were exact.", "Orbital moments are means over a site's atoms, projected on orthogonalised (Löwdin) atomic orbitals, in second variation, and positive where parallel to the atom's spin.", "The dipolar part is summed over the spin density of the run without spin–orbit coupling. It leaves out each atom's field on itself, taking an atom to be all the points that lie nearest to it. With touching spheres as the atoms, it would be −0.045 meV per magnetic atom, in place of −0.043.", "In its projected form, r²SCAN sees the spin density only along the direction that is being tested, so a tilt of the spins away from that direction has no exchange field. Symmetry lets the spins cant when they lie along some of these directions. The projected form leaves out the energy of that canting, which can exceed the whole anisotropy, and reverse its sign. Second variation in the multicollinear form, which includes canting but can also give an ion a false anisotropy, above all one of spin ½, would make the whole energy along a less that along c −0.062 meV per magnetic atom, in place of −0.061.", "The finest k-mesh has 288 points, with a smearing of 0.05 eV. The directions are compared by their free energies at that smearing. The PAW data and the cutoff, of 528 eV, are the defaults of the DFT code.", "The remaining notes are on the crystal's structure and ground state.", "Without a U, the gap in r²SCAN of a compound with moments on an open d shell can be several times too narrow."]}, "run_times": {"this_property": ["r²SCAN single point (24 atoms, 36 k-points, spin-polarised): 33 s on 8 vCPUs (Intel Xeon).", "NumPy and SciPy, dipolar sum over the spin density: 18 s on 8 vCPUs (Intel Xeon).", "r²SCAN single point with force-theorem magnetic anisotropy, continued from the converged state, 2 runs (24 atoms, 36 k-points, 288-point k-mesh for the non-self-consistent bands, spin-polarised): 4.2 to 5.3 min each on 8 vCPUs (Intel Xeon).", "Together these used 83 vCPU-minutes."]}}